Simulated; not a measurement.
{"formula": "BaCo2Al5", "space_group": "Immm", "property": "magnetic ground state among collinear orders", "method": {"name": "r²SCAN", "program": "dft", "known_error": "On metals of V to Ni other than oxides and halides in our tests, it told rightly whether a magnet has a net moment or is an antiferromagnet in 82 of 96, made strong magnets' net moments 14% too large on average, and gave moments to 13 of 22 that have no magnetic order. Its competing phases and elements may have used any of our builds. Put on one zero, their energies agreed within 0.13 meV per atom in nine of ten, but about one magnetic run in fifty ended in another state."}, "notes": ["The moments are spins alone, and a site's is that within a sphere whose radius is about 0.4 of its atom's shortest bond.", "r²SCAN puts the magnetic metals Cr, Fe and Co too low in energy beside many of their compounds, so one that has been made can seem unstable, most of all where that element is among its competing phases.", "Plain r²SCAN's moments in the antiferromagnetic metals that we tested were about right where the measured ones are large, but 1 to 2 μB too high where those are about 2 μB or less. Plain r²SCAN also gives moments, small or large, to many metals that have no magnetic order."], "caution": "Some of these results are doubtful; see the notes after them.", "structure": {"cell": {"a": 4.079, "b": 7.049, "c": 10.424}, "sites": [["Ba", "2a", 0, 0, 0], ["Co", "4j", 0.5, 0, 0.2826], ["Al", "2d", 0.5, 0, 0.5], ["Al", "8l", 0, 0.1857, 0.3198]], "relaxed_in": "r²SCAN", "starting_structure": "a calculated one from the Alexandria database"}, "values": {"magnetic_order": "antiferromagnetic", "kind_of_order_is_decided_in_this_method": true, "net_moment_μB_per_formula_unit": 0.0, "site_moments_μB": {"Ba": [0.03, -0.03], "Co": [0.51, -0.51]}, "list_of_orders": [{"order": "the ground state's order (spins opposed in all of the Co–Co pairs at 4.12 Å)", "energy_meV_per_magnetic_atom": -5.1}, {"order": "no moments", "energy_meV_per_magnetic_atom": 0}]}, "ground_state": {"method": "r²SCAN", "program": "dft", "energy_above_hull_meV_per_atom": 129}, "notes_on_the_results": {"notes": ["By their coarse meshes of k-points, the list's energies can be several meV off.", "Spins are parallel out to 4.08 Å, and opposed in all of the Co–Co pairs at 4.13 Å and in none at 4.53 Å. The spins form alternating (010) layers, 3.5 Å apart. Only some starts reach its moments, and DFT often gives such a metal moments that the real one lacks, so this one's may not be real.", "This is the lowest state found from 13 collinear starts. The list's distances and energies, per Co, are from rougher runs with fewer k-points, on the structure relaxed from parallel spins. With the two compared states relaxed and with the full k-points, this state lies 4.7 meV per Co below the state without moments."]}}